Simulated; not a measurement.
{"formula": "Cu7In3", "space_group": "P-1", "property": "orbital make-up of the electronic states", "method": {"name": "r²SCAN, with Löwdin's projections of the states", "program": "our DFT code", "known_error": "In our tests on 61 crystals, our DFT code and VASP agreed within 0.05 eV on a centre and 1 point on a share nine times in ten, but another choice of orbitals often changes a share by 10 to 60% of itself, and typically moves a centre by 0.1 eV, or by 0.3 for an early metal's d and 0.7 for a metal's p."}, "notes": ["Our DFT code projects the states on free atoms' orbitals, made orthogonal by Löwdin's method, and our own script averages over energy, so counts and shares are approximate.", "A shell's centre is the mean energy of the middle 80% of its filled states, over all its element's atoms, and its marks are the means around their 10% and 90% points. Its count includes its share of the bonds, so a formally empty shell has one too.", "Energies are from the Fermi level, and states are counted down to −12 eV, or −17 for In 5s and In 5p. A shell may have gaps between its marks, so its centre is a mean and needn't be a level. Weight in a distant band can pull a mark far out, and the centre too.", "Densities of states are of both spins, and are converged to about 5%, except beside narrow peaks and in dips. Those at the Fermi level are averaged over about 0.1 eV, so beside a steep edge they take in its tail.", "The rest of the states lies in shells that aren't named, such as most elements' outer s, or in no orbital, as between the atoms. Most metals' empty p shells aren't projected on, so their neighbours' counts and shares take in part of that weight.", "These states are calculated without spin–orbit coupling, which would split In 5p."], "values": {"filled_shells": {"Cu 3d": {"electrons_per_atom": 9.8, "centre_eV": -3.22, "lower_mark_eV": -4.4, "upper_mark_eV": -2.2}, "In 5s": {"electrons_per_atom": 1.3, "centre_eV": -6.16, "lower_mark_eV": -9.3, "upper_mark_eV": -1.3}, "In 5p": {"electrons_per_atom": 2.6, "centre_eV": -3.71, "lower_mark_eV": -7.7, "upper_mark_eV": -0.6}}, "states_at_the_fermi_level_per_eV_per_atom": 0.23, "mean_states_per_eV_per_atom_in_ranges_from_the_fermi_level": {"−1.5 to 0 eV": 0.37, "−0.3 to 0 eV": 0.25, "0 to 0.3 eV": 0.21, "0 to 1.5 eV": 0.21}, "shares_at_the_fermi_level_percent": {"In 5p": 43, "Cu 3d": 23, "In 5s": 9, "the rest": 25}, "states_at_the_fermi_level_per_eV_per_atom_of_its_element": {"Cu 3d": 0.074, "In 5s": 0.072, "In 5p": 0.33}}, "structure": {"cell": {"a": 6.676, "b": 9.061, "c": 10.009, "alpha": 73.49, "beta": 83.04, "gamma": 90.03}, "sites": [["Cu", "1a", 0, 0, 0], ["Cu", "1b", 0, 0, 0.5], ["Cu", "2i", 0.0307, 0.9825, 0.2497], ["Cu", "2i", 0.0698, 0.7661, 0.914], ["Cu", "2i", 0.1408, 0.2394, 0.2868], ["Cu", "2i", 0.1539, 0.5735, 0.7724], ["Cu", "2i", 0.1545, 0.5397, 0.3041], ["Cu", "2i", 0.2284, 0.4505, 0.5641], ["Cu", "2i", 0.2428, 0.8579, 0.6644], ["Cu", "2i", 0.2732, 0.15, 0.585], ["Cu", "2i", 0.3016, 0.1459, 0.063], ["Cu", "2i", 0.3362, -0.0006, 0.8392], ["Cu", "2i", 0.4396, 0.7071, 0.8667], ["Cu", "2i", 0.4583, 0.6903, 0.3482], ["Cu", "2i", 0.4719, 0.4132, 0.8648], ["In", "2i", 0.0773, 0.7185, 0.4828], ["In", "2i", 0.1427, 0.2652, 0.8173], ["In", "2i", 0.2079, 0.4707, 0.0568], ["In", "2i", 0.3252, 0.8371, 0.1044], ["In", "2i", 0.3813, 0.0067, 0.365], ["In", "2i", 0.4792, 0.3625, 0.3781]], "relaxed_in": "r²SCAN", "starting_structure": "a measured one from the Crystallography Open Database"}, "ground_state": {"method": "r²SCAN", "program": "our DFT code", "energy_above_hull_meV_per_atom": 0, "magnetic_order": "none"}, "notes_on_the_results": {"notes": ["Within 1.5 eV of the Fermi level the density of states, per eV and atom and averaged over about 0.1 eV, is highest (0.46) at the lower end of that range. Within 1.5 eV of the Fermi level it is lowest (0.17) at +0.65 eV."]}, "run_times": {"this_property": ["Our DFT code, r²SCAN single point with density of states (40 atoms, 96 k-points, 560-point k-mesh for the density of states): 12 min on 16 vCPUs (AMD EPYC)."]}}